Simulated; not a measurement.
{"formula": "TiNb5Mn6", "space_group": "Immm", "property": "optical response and colour of a metal", "method": {"name": "r²SCAN", "program": "dft", "known_error": "In our tests on 21 metals, its reflectance near 633 nm missed the measured one by 4 percentage points in the median, but by 19 to 28 in copper, TiN and AuAl₂, and in an earlier test by 38 in VN."}, "notes": ["The spectrum is that of independent particles, without local fields or spin–orbit coupling. The free electrons' damping isn't calculated, but taken as 0.1 eV. The transitions between bands are smeared by 0.1 eV, and their lifetimes, which would smooth peaks and dips, are left out.", "A reflectance is a flat surface's at normal incidence, and the colour is that of its mirror reflection in daylight. They and ε are means over polarisations. The film is free-standing and has that mean ε, and the sunlight is AM1.5G. The sphere is far smaller than the wavelength, and a value for a range is a mean over photon energy.", "The lowest plasmon is taken as the first energy at which ε₁ rises through zero with an ε₂ under 2, or under 5 if that zero is sharp. The strongest peak of energy loss can lie far higher. Over 8 eV ε₁ often grazes zero, so the plasmon can be many eV wide, and another zero could have counted. Its energy hasn't been tested against measurement."], "structure": {"cell": {"a": 4.294, "b": 6.072, "c": 12.882}, "sites": [["Ti", "2a", 0, 0, 0], ["Nb", "2d", 0.5, 0, 0.5], ["Nb", "4i", 0, 0, 0.3329], ["Nb", "4j", 0.5, 0, 0.1641], ["Mn", "4h", 0, 0.2501, 0.5], ["Mn", "8l", 0, 0.2499, 0.1666]], "relaxed_in": "r²SCAN", "starting_structure": "a guess, made by putting other elements into another crystal's structure, and relaxing or resizing it with learned potentials"}, "values": {"unscreened_plasma_energy_of_free_electrons_eV": 4.99, "least_unscreened_plasma_energy_over_polarisations_eV": 4.73, "polarisation_of_plasmon_and_onset": "none, as they are those of the mean ε", "lowest_plasmon_eV": 11.09, "interband_onset_eV": null, "reflectance_percent": {"450 nm": 63, "550 nm": 64, "633 nm": 62, "650 nm": 62}, "permittivity_at_633_nm": {"ε1": 21, "ε2": 46}, "interband_ε2": {"0.5 eV": 8.7, "0.75 eV": 6.3, "1 eV": 15, "1.25 eV": 23, "1.5 eV": 34, "2 eV": 48, "3 eV": 29, "5 eV": 16}, "colour_CIELAB": {"L*": 84, "a*": -1, "b*": 0, "C*": 1}, "sunlight_absorbed_by_an_opaque_piece_percent": 40, "daylight_through_a_10_nm_film_percent": 8, "width_of_hyperbolic_range_eV": 0.0, "absorption_of_a_small_sphere_in_water_um2_per_um3": {"400 to 700 nm": 6.8, "700 to 1350 nm": 2.3}, "mean_interband_ε2_from_800_to_2500_nm": 17}, "ground_state": {"method": "r²SCAN", "program": "dft", "energy_above_hull_meV_per_atom": 45, "magnetic_order": "none"}, "notes_on_the_results": {"notes": ["The free electrons' plasma energy is 4.99 eV (5.1 along a, 5.2 along b and 4.7 along c). The mean ε₁ first rises through zero at 0.78 eV, but with an ε₂ of 12 that is too damped to count as a plasmon. The lowest zero that is sharp, or has little loss, is the plasmon at 11.09 eV.", "Up to 8 eV, the mean ε₂ of the transitions between bands has a local peak of 49 at 2.1 eV. It is already over 1 at 0.3 eV, the lowest energy that is looked at, so no onset is given. A clear window, in which it stays under 1 just above the plasmon, is looked for only where the plasmon lies under 5 eV.", "Between 0.5 and 5 eV, a small sphere of it in water absorbs with its most prominent peak at 0.76 eV, where its cross-section for each volume is 6.7 μm² per μm³ and ε is −2.6 + 12i for the polarisation that absorbs most. By 5 eV that cross-section has risen further, to 23. The sphere's plasmon needs ε₁ near −3.5 and a small ε₂."]}, "run_times": {"this_property": ["r²SCAN single point with independent-particle optics (12 atoms, 360 k-points, 180-point k-mesh for the optics, 197 bands, k·p interpolation between the k-points): 4.5 min on 4 vCPUs (AMD EPYC)."]}}